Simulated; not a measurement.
{"formula": "YMgPt", "space_group": "Pnma", "property": "electric field gradients and quadrupole couplings", "method": {"name": "r²SCAN", "program": "dft", "known_error": "These runs use's own PAW data, which differ from the ground state's."}, "notes": ["The gradients are for atoms at rest. Vzz is the tensor's principal value of largest size. A coupling is the size of eQVzz/h, for the isotope's tabulated quadrupole moment Q (Stone, IAEA, INDC(NDS)-0833, 2021).", "Spin–orbit coupling is left out, which can move the gradients at and beside Pt. In our tests it moved some heavy elements' by next to nothing, and Bi's in Bi₂Se₃ by over half.", "We haven't compared a gradient at Pt with measurement, so the known error doesn't cover it."], "caution": "Some of these results are doubtful; see the notes after them.", "structure": {"cell": {"a": 7.083, "b": 4.201, "c": 8.555}, "sites": [["Y", "4c", 0.04, 0.25, 0.1761], ["Mg", "4c", 0.134, 0.25, 0.5597], ["Pt", "4c", 0.2487, 0.25, 0.8742]], "relaxed_in": "r²SCAN", "starting_structure": "a calculated one from the Alexandria database"}, "values": {"sites": {"Y": {"Vzz_1e21_V_per_m2": 4.26, "asymmetry": 0.08}, "Mg": {"Vzz_1e21_V_per_m2": -0.96, "asymmetry": 0.11, "isotope": "25Mg", "quadrupole_coupling_size_MHz": 4.6, "highest_NQR_line_MHz": 1.38}, "Pt": {"Vzz_1e21_V_per_m2": -15.5, "asymmetry": 0.97}}}, "ground_state": {"method": "r²SCAN", "program": "dft", "energy_above_hull_meV_per_atom": 0, "magnetic_order": "none"}, "notes_on_the_results": {"notes": ["By Löwdin's projections in the DFT code, Pt's d orbitals hold 9.22 electrons, and dxy + dx²−y² − (dxz + dyz)/2 − dz² is −0.03, with z along the axis of Vzz. These counts move charge from anions to cations, so they compare only between sites with like neighbours, and to about 0.03 electron. A positive imbalance makes Vzz more positive, but uneven p orbitals, which aren't counted, often outweigh it.", "The gradient at Pt is what is left of large parts that cancel.", "At Y and Mg, a coarser mesh of k-points may change the gradient by up to a quarter, or by 0.04 × 10²¹ V/m² where it is small.", "Where the asymmetry is near 1, Vzz's sign and axis say little."]}, "run_times": {"this_property": ["r²SCAN single point with electric field gradients (12 atoms, 756 k-points): 50 s on 4 vCPUs (Intel Xeon).", "r²SCAN single point with electric field gradients on a coarser k-mesh as a check (12 atoms, 360 k-points): 2.2 min on 4 vCPUs (Intel Xeon).", "r²SCAN single point (12 atoms, 360 k-points): 13 s on 16 vCPUs (AMD EPYC).", "Together these used 16 vCPU-minutes."]}}